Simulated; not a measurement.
{"formula": "Sr2Si5N8", "space_group": "Pmn2_1", "property": "surface energy and band edges", "of": {"face": "(1 0 0)", "termination": "half a plane of Si2N4, with Sr2Si3N4 at 1.43 Å beneath it as cut"}, "method": {"name": "r²SCAN on a slab, with HSE06 for the band edges that are marked so", "program": "dft", "known_error": "In our tests on ten faces, ionisation energies were on average 0.4 eV off in HSE06 and 0.8 in r²SCAN, and up to 1.1 and 1.7 too low (MgO), and seven faces' affinities 0.3 and 0.4 eV off on average, and up to 0.9 and 1.2; the surface energy is untested."}, "notes": ["The band edges are the crystal's own, and leave out the face's states in the gap.", "The cut leaves half of one plane on each side, and a face that ends in a whole plane can have very different values.", "The slab is bare and stoichiometric. A learned potential (PET-OMat) chose its cut and starting positions, from which r²SCAN relaxed it, with its middle held. A reconstruction may have been missed.", "The remaining notes are on the crystal's structure and ground state.", "The gap in r²SCAN is typically 20 to 30% too narrow, by our tests."], "structure": {"cell": {"a": 5.707, "b": 6.834, "c": 9.331}, "sites": [["Sr", "2a", 0, 0.117, 0], ["Sr", "2a", 0, 0.1285, 0.3682], ["Si", "2a", 0, 0.5801, 0.9071], ["Si", "2a", 0, 0.5982, 0.4663], ["Si", "2a", 0, 0.9453, 0.6907], ["Si", "4b", 0.2482, 0.6672, 0.1854], ["N", "2a", 0, 0.414, 0.5951], ["N", "2a", 0, 0.5746, 0.0965], ["N", "2a", 0, 0.8093, 0.8462], ["N", "2a", 0, 0.8255, 0.5299], ["N", "4b", 0.2473, 0.0872, 0.6964], ["N", "4b", 0.2494, 0.5559, 0.3573]], "relaxed_in": "r²SCAN", "starting_structure": "a calculated one from the Materials Project", "slab": {"atoms": 90, "thickness_A": 17.1, "surface_cell": {"a": 6.83, "b": 9.33, "gamma": 90.0}}}, "values": {"surface_energy_J_per_m2": 1.93, "ionisation_energy_eV": 5.6, "electron_affinity_eV": 1.87, "ionisation_energy_hse06_eV": 6.1, "electron_affinity_hse06_eV": 1.64, "gap_at_face_eV": 2.69, "filled_surface_states_above_valence_top_eV": 0.12, "empty_surface_states_below_conduction_bottom_eV": 0.91, "tensile_surface_stress_averaged_over_directions_N_per_m": -0.5, "outer_atoms_move_out_from_slab_middle_A": {"N": {"least": -0.17, "greatest": 0.07}, "Si": -0.26}}, "ground_state": {"method": "r²SCAN", "program": "dft", "energy_above_hull_meV_per_atom": 0, "magnetic_order": "none"}, "notes_on_the_results": {"notes": ["The cut breaks 12.5 Sr–N (2.61 to 2.89 Å) and 6.3 Si–N (1.76 to 1.77 Å) bonds per nm², besides 3.1 Sr–N (3.25 Å) contacts, for the two new faces together."]}, "run_times": {"this_property": ["The learned potential PET-OMat, first guess at the structure, which DFT may not use (30 atoms): 10 s on 4 vCPUs (Intel Xeon).", "The learned potential PET-OMat, screening and relaxations of candidate slabs, 4 runs (at most 128 atoms): from 2.5 min (1 face) to 14 min (13 faces) on 16 vCPUs (AMD EPYC), summing to 29 min.", "r²SCAN single point, 14 runs: from 14 s (60 atoms, 4 k-points, cell with vacuum) to 12 min (180 atoms, 40 k-points, cell with vacuum) on 16 vCPUs (AMD EPYC), summing to 30 min.", "r²SCAN single point, 5 runs: from 17 s (30 atoms, 36 k-points) to 93 s (60 atoms, 9 k-points, cell with vacuum) on 4 vCPUs, summing to 3.4 min.", "r²SCAN relaxation in a fixed cell, 2 runs (60 atoms, cell with vacuum, 6 steps): 77 s (6 k-points) and 2.0 min (9 k-points) on 4 vCPUs (Intel Xeon).", "r²SCAN relaxation in a fixed cell (60 atoms, 42 k-points, cell with vacuum, 5 steps): 6 s on one H100 GPU.", "r²SCAN relaxation in a fixed cell, 4 runs (cell with vacuum): from 29 s (60 atoms, 6 k-points, 8 steps) to 4.0 min (90 atoms, 42 k-points, 6 steps) on 16 vCPUs (AMD EPYC), summing to 6.1 min.", "HSE06 single point with band energies (30 atoms, 18 k-points, bands at 3 k-points): 31 s on 16 vCPUs (AMD EPYC).", "r²SCAN single point with band energies, 2 runs (30 atoms, bands at 1 k-point): 17 s (18 k-points) and 17 s (24 k-points) on 4 vCPUs (AMD EPYC).", "r²SCAN single point with band energies, 2 runs (90 atoms, cell with vacuum): 77 s (9 k-points, bands at 14 k-points) and 95 s (12 k-points, bands at 18 k-points) on 16 vCPUs (AMD EPYC).", "HSE06 single point, 3 runs (60 atoms, cell with vacuum): from 8.0 min (6 k-points) to 25 min (12 k-points) on 16 vCPUs (AMD EPYC), summing to 46 min.", "Together these used 31 vCPU-hours and 6 s of an H100.", "These runs were for 4 cuts of its faces together."]}}